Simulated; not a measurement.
{"what": "Modifying a surface, as before an etch: added HBr, on bare α-Al₂O₃(0001)", "coverage": "7 HBr molecules in the cell, which is 5.1 per nm², or 1 for each (1×1) cell of the unreconstructed face", "series": "The coverage changes, through 1, 4, 7, 10 and 14 in the cell.", "method": "Plane-wave PAW DFT in our DFT code, with a smooth cutoff centred on 570 eV, a Γ-centred 2×2 mesh, a dipole correction, and Gaussian smearing of 0.02 eV, extrapolated to zero. Slabs and gases were relaxed in r²SCAN+rVV10. RPBE, rev-vdW-DF2 and HSE06 are single points on the r²SCAN+rVV10 structures and lattice, and of those only rev-vdW-DF2 has dispersion. The cell keeps the untreated lattice, so a modified layer can be strained. Energies have no zero-point, thermal or spin–orbit terms, and none is a barrier. Each slab's energy had a search for lower electronic states, spin-polarised ones included (a lighter one in HSE06). Each gas is the lowest of a few shapes, in each functional's own lowest spin, which needn't be the measured ground state.", "starting_surface": "Al₅₆O₈₄, over 137.0 Å². The slab was cut from the bulk crystal, with 4 Al–O₃–Al layers, of which the lowest is held. Its back is bare and relaxed.", "search": "Basin hopping with short anneals, on the learned potentials PET-MAD-XS and PET-MAD-S (1.6), which have no spin, tried 45,034 structures, with the added atoms on the surface, in its bonds and beneath it. The lowest structures at a neighbouring coverage (after a further search) and with other added elements were also tried here, first on a learned potential. The surface's own atoms could move, but none was added or lost. A structure didn't count if a molecule had come off (but for a hydride that hydrogen bonds hold), if two like added atoms had bonded, if one lay among the held atoms, or if it stood over 6 Å above the starting top. DFT calculated 16 of them and relaxed 13, with PET-MAD-S choosing the optimiser's steps. The lowest in this cell needn't be the real surface's form, nor one that it can reach.", "known_errors": "This surface's values haven't been checked against measurements. On elemental metals, r²SCAN+rVV10 overbound 14 measured adatoms by a mean 12% of their bonds (0.41 eV), and RPBE erred by 5%. Against nine measured enthalpies of reactions among main-group gases, the bare electronic energies were off by a mean 2% (0.16 eV) in r²SCAN+rVV10, 8% in RPBE, 5% in rev-vdW-DF2 and 2% in HSE06. Against four of tungsten's fluorides, which also lack spin–orbit coupling, r²SCAN+rVV10 overbound by a mean 7% (0.9 eV). Removal energies haven't been checked against measurements, and aren't etch rates. They can jump by several eV between coverages, with how well the hole heals. Of about 1,600 whose remaining atoms another calculation also reached, a fifth were over 10% lower with the rest in its lowest known form. RPBE's removal energies can be far below the others'. In one test each on Si, TiN and HfO₂, relaxing the slabs in RPBE at its own volume raised them by 1, 5 and 19% (up to 0.65 eV), which closed under a fifth of that difference. A second search, twice as hard and from another seed, ended over 0.05 eV a cell above or below the first in 3 of 78 plain overlayers, and in 33 of 76 rebuilt layers. Those 33 differed by a median 3% of the mean reaction energy (0.04 eV), and four by over 10%. On the same structures and one k-point, VASP differed from our DFT code by a mean 0.7% in both 173 reaction energies (0.01 eV) and 100 removal energies (0.03 eV).", "lowest_structure_in_r²SCAN+rVV10": "The added atoms lie on the surface, and break none of its back bonds. Still whole: 0 of the 7 HBr.", "reaction_energies_eV (negative is downhill)": [{"reaction": "HBr(g) → HBr(surface, split or whole)", "mean_from_the_starting_surface": {"r²SCAN+rVV10": -2.11, "RPBE": -1.56, "rev-vdW-DF2": -1.94, "HSE06": -1.82}, "methods_on_its_sign": "they agree", "mean_from_4_to_7_in_the_cell": {"r²SCAN+rVV10": -1.99, "RPBE": -1.37, "rev-vdW-DF2": -1.83, "HSE06": -1.66}}], "taking_off_an_atom": {"about": "The energy to take one atom of the surface into the gas, alone or with ligands from within 5 Å. PET-MAD-S ranked up to 12 unlike atoms that have enough within that reach, mostly with only their own and the nearest others, and DFT relaxed what the easiest of those left behind. That had no further search, so each value is an upper bound on its reaction's energy in this cell. A lone atom was taken from a modified site. Bonds and moves are net changes, since a like atom can drop into the hole. Only these products were tried.", "from_this_surface": [{"leaves_as": "AlBr₃(g)", "its_unpaired_electrons_in_r²SCAN+rVV10": 0, "energy_eV": {"r²SCAN+rVV10": 6.59, "RPBE": 4.77, "rev-vdW-DF2": 6.21, "HSE06": 5.47}, "methods_on_the_sign": "they agree", "bonds_cut": {"Al–O": 3, "Al–Br": 2}, "net_bonds_gained_by_the_rest": {"Al–O": 3}, "its_ligands": "It had 1 of its 3 ligands, and took 2 from other atoms.", "atoms_tried": 2, "largest_move_of_the_rest_Å": 1.53}, {"leaves_as": "H₂O(g)", "its_unpaired_electrons_in_r²SCAN+rVV10": 0, "energy_eV": {"r²SCAN+rVV10": 2.73, "RPBE": 1.47, "rev-vdW-DF2": 2.38, "HSE06": 2.22}, "methods_on_the_sign": "they agree", "bonds_cut": {"Al–O": 3, "O–H": 2}, "net_bonds_gained_by_the_rest": {"Al–O": 1}, "its_ligands": "It had none of its 2 ligands, and took 2 from other atoms.", "atoms_tried": 12, "largest_move_of_the_rest_Å": 1.3}]}, "the_modified_layer": {"about": "All in r²SCAN+rVV10, as means over each group. For the surface's own atoms, two numbers are the values before and after the modification. Bonds are judged by distance. A back bond joins two of the starting surface's atoms, other than H and terminal groups, and counts as broken once it's 25% longer or another atom has gone into it. ICOHP (more negative for a stronger covalent bond, and not a bond energy) and the bond order ICOBI come from our DFT code's own, still provisional projection, and compare only between bonds of the same elements. Bader's charges are left out where their basins are in doubt. Löwdin's depend on the projection, and show only trends.", "added_atoms": [{"atoms": "7 Br, bonded to 1 Al", "height_over_those_Å": 2.23, "Bader_charge_e": -0.79, "Löwdin_charge_e": -0.23, "Br–Al": {"length_Å": 2.248, "ICOHP_eV": -7.5, "ICOBI": 0.99}}, {"atoms": "7 H, bonded to 1 O", "height_over_those_Å": 0.79, "Bader_charge_e": 0.62, "Löwdin_charge_e": 0.43, "H–O": {"length_Å": 0.975, "ICOHP_eV": -9.09, "ICOBI": 0.76}}], "lowest_and_highest_added_atom_over_the_starting_top_Å": [0.76, 2.87], "mean_distance_to_the_nearest_like_added_atom_Å": {"H": 2.99, "Br": 4.61}, "the_surface's_atoms": [{"atoms": "7 Al, bonded to 1 Br of the added atoms", "rise_Å": 0.54, "Bader_charge_e": [2.55, 2.54], "change_of_Löwdin_charge_e": -0.3, "back_bonds_an_atom": {"before": 3.0, "kept": 3.0}, "kept_back_bonds": {"to": "O", "length_Å": [1.687, 1.785], "ICOHP_eV": [-6.94, -5.64], "ICOBI": [0.701, 0.531]}}, {"atoms": "7 O, bonded to 1 H of the added atoms", "rise_Å": 0.12, "Bader_charge_e": [-1.71, -1.53], "change_of_Löwdin_charge_e": 0.16, "back_bonds_an_atom": {"before": 3.0, "kept": 3.0}, "kept_back_bonds": {"to": "Al", "length_Å": [1.791, 1.969], "ICOHP_eV": [-5.83, -3.98], "ICOBI": [0.517, 0.34]}}], "broken_back_bonds_in_the_cell": 0}, "levels_eV": {"about": "The edges are the highest filled and lowest empty levels on the mesh, from the vacuum over the top face. The whole slab's are often states of its untreated back, so the upper half's take only levels with a third or more of their weight above about the starting slab's middle, and can jump by 1 eV or more as a level crosses that share. They are a thin slab's, which may be surface states, and aren't the bulk's ionisation energy or electron affinity.", "edges": {"r²SCAN+rVV10": {"before": {"whole_slab": [-6.65, -1.29], "upper_half": [-6.65, -1.29]}, "after": {"whole_slab": [-7.92, -3.53], "upper_half": [-7.92, -2.45]}}, "HSE06": {"before": {"whole_slab": [-7.37, -1.19], "upper_half": [-7.37, -1.19]}, "after": {"whole_slab": [-8.45, -3.5], "upper_half": [-8.45, -2.23]}}}, "rise_of_the_vacuum_level_over_the_held_atoms'_potential": {"r²SCAN+rVV10": 2.33, "RPBE": 2.28, "rev-vdW-DF2": 2.12, "HSE06": 2.39}}, "other_structures": {"others_that_r²SCAN+rVV10_relaxed_to_within_0.01_to_0.2_eV_a_cell": 3, "some_with_other_sites_or_bonds (which needn't be the next lowest)": [{"r²SCAN+rVV10_energy_above_this_one_eV_a_cell": 0.54, "added_atoms": "7 Br bonded to 1 Al; 7 H bonded to 1 O. Broken bonds of the surface's own: 1. New ones: 1."}]}, "structure": {"about": "Relaxed in r²SCAN+rVV10, in Cartesian Å, and without its 63 deepest atoms.", "cell": [[12.576, 0.0, 0.0], [-6.288, 10.891, 0.0], [0.0, 0.0, 26.0]], "added": ["Br 0.89 2.67 11.63", "Br 9.03 4.18 11.55", "Br -4.47 8.69 11.54", "Br 3.75 10.55 11.53", "Br 0.13 7.35 11.53", "Br 5.20 1.09 11.52", "Br 4.48 5.68 11.46", "H 6.33 7.65 9.55", "H 1.89 6.32 9.54", "H 5.29 3.14 9.53", "H 11.67 1.42 9.53", "H 2.88 1.62 9.53", "H 8.84 6.24 9.53", "H 1.79 9.16 9.52"], "others": ["Al 0.89 2.79 9.41", "Al 9.02 3.94 9.32", "Al -4.33 8.96 9.31", "Al 5.45 0.83 9.30", "Al -0.20 7.31 9.30", "Al 3.71 10.43 9.29", "Al 4.50 5.70 9.19", "O 2.46 2.07 8.77", "O -0.32 1.56 8.76", "O 2.36 9.30 8.75", "O 6.87 7.77 8.74", "O 5.12 2.61 8.73", "O 1.52 6.72 8.73", "O 8.70 5.72 8.72", "O 6.96 0.40 8.58", "O -4.72 10.47 8.57", "O 5.16 9.79 8.57", "O 7.71 3.07 8.57", "O -1.31 6.22 8.57", "O -2.95 8.21 8.56", "O 0.64 4.25 8.56", "O -2.18 10.89 8.56", "O -0.25 8.89 8.56", "O 4.25 7.32 8.56", "O 10.53 3.53 8.56", "O 6.02 5.10 8.55", "O 3.21 4.68 8.55", "O 9.67 1.08 8.54", "Al 8.09 1.52 7.77", "Al -0.92 4.67 7.77", "Al -6.25 10.86 7.74", "Al -1.79 9.33 7.73", "Al 7.16 6.19 7.71", "Al 2.74 7.75 7.71", "Al 3.61 3.16 7.70", "Al 5.34 8.34 7.40", "Al 6.38 3.64 7.40", "Al -2.64 6.77 7.39", "Al 2.72 0.44 7.39", "Al 1.79 5.12 7.38", "Al 0.83 9.87 7.37", "Al 10.72 2.11 7.36", "O 3.87 1.68 6.52", "O 1.12 0.98 6.52", "O 8.29 7.18 6.52", "O 1.32 8.25 6.52", "O 3.78 8.76 6.48", "O 2.22 3.55 6.47", "O 5.81 6.74 6.47", "O 7.50 4.80 6.47", "O 6.68 2.04 6.46", "O 4.74 4.05 6.46", "O 2.95 6.33 6.46", "O 6.57 9.43 6.46", "O 11.23 0.51 6.46", "O 8.35 0.08 6.46", "O 0.23 5.63 6.46", "O -0.63 3.21 6.46", "O -2.29 5.16 6.45", "O -3.18 9.81 6.42", "O -1.52 7.90 6.42", "O -0.70 10.29 6.42", "O 9.18 2.50 6.41", "Al 4.50 5.70 5.62", "Al 3.59 10.40 5.61", "Al 5.39 1.04 5.61", "Al -4.49 8.80 5.61", "Al 0.01 7.26 5.61", "Al 0.89 2.58 5.61", "Al 9.00 4.15 5.60", "Al -0.89 4.67 5.17", "Al 8.07 1.56 5.16", "Al 6.29 10.89 5.16", "Al 7.19 6.23 5.15", "Al 3.60 3.11 5.15", "Al 2.69 7.79 5.15", "Al -1.79 9.33 5.14"]}, "run_times": ["r²SCAN+rVV10 relaxation of the starting surface in our DFT code, with other functionals' single points (140 atoms): 652 s on 16 vCPUs (AMD EPYC).", "r²SCAN+rVV10 relaxations of a gas in our DFT code, with other functionals' single points, 3 runs (2 to 4 atoms): 55 to 800 s each on 8 vCPUs (AMD EPYC).", "relaxations with the treatment undone, on the learned potential PET-MAD-S (1.6): 120 s on 16 vCPUs (AMD EPYC 9755).", "HSE06 single points in our DFT code, from r²SCAN+rVV10's states (140 atoms): 32 s on one H200.", "basin hopping on the learned potentials PET-MAD-XS and PET-MAD-S (1.6), 3 runs (154 atoms): 5,339 to 6,030 s each on 16 vCPUs (AMD EPYC).", "r²SCAN+rVV10 relaxations of a coverage's candidates in our DFT code, with other functionals' single points (154 atoms): 3,204 s on 16 vCPUs (AMD EPYC).", "relaxations with a learned potential, and not DFT, 5 runs (154 atoms): 2 to 3 s each on one shared H100.", "r²SCAN+rVV10 relaxations of the surfaces that products leave behind, in our DFT code, with other functionals' single points (151 atoms): 1,419 s on 16 vCPUs (AMD EPYC).", "HSE06 single points in our DFT code, from r²SCAN+rVV10's states (150 atoms): 3,210 s on 32 vCPUs (AMD EPYC 9755)."]}